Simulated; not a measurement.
{"formula": "BaAl4Se7", "space_group": "Pc", "property": "the gap and the moments in a hybrid functional", "method": {"name": "a hybrid functional, starting from the crystal as relaxed in r²SCAN+rVV10", "program": "dft", "settings": {"hybrid": "PBE0"}, "run_in": "PBE0", "as_run": ["The DFT code calculated the crystal as relaxed in r²SCAN+rVV10, with no atom moved, in PBE0, which has 25% exact exchange at every range, with the rest of exchange and correlation from PBE."], "in_general": "Bands and any moments are made self-consistent in the hybrid from the ground state's magnetic order, with atoms held and without spin–orbit coupling. The less a crystal screens, the more exact exchange it needs. In our tests against 125 nonmagnetic solids' measured gaps, HSE06 was mostly nearer where PBE0 gave under 5 eV, which averaged 0.5 too wide. PBE0 was nearer above. Beyond 6.5 eV both fell short. The DFT code gives the levels and the moments, and our own scripts find the band edges among them."}, "notes": ["The DFT code calculated the crystal as relaxed in r²SCAN+rVV10, with no atom moved, in PBE0, which has 25% exact exchange at every range, with the rest of exchange and correlation from PBE."], "values": {"band_gap_by_PBE0_in_eV": 4.02}, "structure": {"cell": {"a": 7.652, "b": 6.523, "c": 14.704, "beta": 121.17}, "sites": [["Ba", "2a", 0, 0.1444, 0], ["Al", "2a", 0.0739, 0.3452, 0.3184], ["Al", "2a", 0.3296, 0.1345, 0.8209], ["Al", "2a", 0.559, 0.338, 0.3051], ["Al", "2a", 0.5652, 0.4882, 0.0445], ["Se", "2a", 0.0025, -0.0003, 0.2673], ["Se", "2a", 0.2393, 0.394, 0.5025], ["Se", "2a", 0.2402, 0.4791, 0.739], ["Se", "2a", 0.4703, 0.0125, 0.2253], ["Se", "2a", 0.5596, 0.1358, 0.0061], ["Se", "2a", 0.7481, 0.4745, 0.7401], ["Se", "2a", 0.7788, 0.3522, 0.4913]], "relaxed_in": "r²SCAN+rVV10", "starting_structure": "a measured one from the Crystallography Open Database"}, "notes_on_the_results": {"notes": ["Band gap (PBE0): 4.02 eV, direct, at the zone-boundary point k = (0, 0.5, 0). r²SCAN+rVV10's own gap is 2.89 eV, and direct. Here k is in the reciprocal axes of the conventional cell."]}, "run_times": {"this_calculation": ["PBE0 single point with band energies (24 atoms, 18 k-points, bands at 7 k-points): 1.9 min on 32 vCPUs (Intel Xeon)."]}}